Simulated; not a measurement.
{"formula": "Na2BeGeCl6", "space_group": "R3", "property": "relaxed structure and formation energy", "method": {"name": "r²SCAN+rVV10", "program": "dft"}, "notes": ["A learned potential took the relaxation's first steps, and DFT finished it. No distortion of lower symmetry was looked for, except any that an order of spins or orbitals brings, so the crystal may be unstable against one.", "The hull is built from a list of measured and predicted phases of these elements, in the same method. Most of those were relaxed by a learned potential and then loosely by DFT, which in a few left the potential's cell as it was.", "A label such as Na1 counts that element's sites, in the structure's order.", "The formation energy is relative to bcc Na, hcp Be, diamond Ge and Cl₂ molecules.", "Our list of phases has no other structure of this formula, so none was compared.", "The gap of a halide in r²SCAN+rVV10 is typically 25 to 35% too narrow, by our tests."], "structure": {"cell": {"a": 6.512, "c": 19.868}, "sites": [["Na", "3a", 0, 0, 0], ["Na", "3a", 0, 0, 0.4977], ["Be", "3a", 0, 0, 0.2526], ["Ge", "3a", 0, 0, 0.8054], ["Cl", "9b", 0.0203, 0.3058, 0.2529], ["Cl", "9b", 0.0249, 0.6776, 0.4128]], "relaxed_in": "r²SCAN+rVV10", "before_relaxation": {"source": "a calculated one from the Alexandria database", "space_group": "R3", "cell": {"a": 6.661, "c": 20.829}, "sites": [["Na", "3a", 0, 0, 0], ["Na", "3a", 0, 0, 0.4935], ["Be", "3a", 0, 0, 0.2458], ["Ge", "3a", 0, 0, 0.7992], ["Cl", "9b", 0.007, 0.2939, 0.2458], ["Cl", "9b", 0.0307, 0.6834, 0.409]]}}, "values": {"formation_energy_eV_per_atom": -1.624, "energy_above_hull_meV_per_atom": 44, "cohesive_energy_eV_per_atom": 3.43, "band_gap_eV": 4.56, "gap_is_direct": false, "least_direct_gap_eV": 4.68, "density_g_per_cm3": 2.32, "volume_Å3_per_atom": 24.33, "magnetic_order": "none", "dimensions_of_bonding": 3, "is_polar": true, "nearest_neighbours_Å": {"Be–Cl": 1.93, "Ge–Cl": 2.36, "Na–Cl": 2.76}, "neighbours": {"Na1": "6 Cl (3 at 2.78 and 3 at 2.88 Å) [NaCl₆ octahedron]", "Na2": "6 Cl (3 at 2.76 and 3 at 2.83 Å) [NaCl₆ octahedron, angles 85 to 96°]", "Be": "3 Cl at 1.93 Å [BeCl₃ trigonal plane]", "Ge": "3 Cl at 2.36 Å [GeCl₃ trigonal pyramid]", "Cl1": "1 Be at 1.93 Å and 2 Na at 2.83 and 2.88 Å", "Cl2": "1 Ge at 2.36 Å and 2 Na at 2.76 and 2.78 Å"}, "shortest_distances_of_other_pairs_Å": {"Na–Ge": 3.79}, "lowest_mixture_of_other_formulas": [{"formula": "Na2BeCl4", "space_group": "Pnma", "share_of_atoms": 0.7, "formation_energy_eV_per_atom": -1.972, "structure_is_from": "the Materials Project"}, {"formula": "GeCl4", "space_group": "P2_1/c", "share_of_atoms": 0.25, "formation_energy_eV_per_atom": -1.155, "structure_is_from": "the Materials Project"}, {"formula": "Ge", "share_of_atoms": 0.05}], "energy_above_that_mixture_meV_per_atom": 44}, "notes_on_the_results": {"notes": ["Through its 6 Cl, each Na shares corners with 6 Na (Na–Cl–Na 124 to 128°), 3 Be and 3 Ge. Through its 3 Cl, Be shares corners with 6 Na. Through its 3 Cl, Ge shares corners with 6 Na.", "No moments survive from a start with parallel spins.", "The band gap is indirect, from a point near k = (0, 0.39, 1.25) to the zone-boundary point k = (0.5, 0, 0.5). The least direct gap lies at the zone-boundary point k = (0.5, 0, 0.5). Here k is in the reciprocal axes of the conventional cell."], "on_the_method": {"known_error": "On compounds with a large volume per atom in our tests, it missed measured formation enthalpies by 0.06 eV per atom and volumes by 1.7% on average. Its competing phases and elements may have used any of our builds. Put on one zero, their energies agreed within 0.13 meV per atom in nine of ten, but about one magnetic run in fifty ended in another state."}}, "run_times": {"relaxation_and_ground_state": ["The learned potential PET-MAD, first guess at the structure, which DFT may not use (10 atoms): 12 s on 4 vCPUs (AMD EPYC).", "r²SCAN+rVV10 single point, 2 runs (10 atoms): 15 s (50 k-points, spin-polarised) and 18 s (196 k-points) on 4 vCPUs (Intel Xeon).", "r²SCAN+rVV10 relaxation (10 atoms, 50 k-points, 7 steps): 8 s on 16 vCPUs (AMD EPYC).", "r²SCAN+rVV10 single point with band energies, 2 runs (10 atoms, 50 k-points): 6 s (bands at 62 k-points) and 13 s (bands at 65 k-points) on 16 vCPUs.", "Together these used 10 vCPU-minutes."]}}